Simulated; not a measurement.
{"formula": "RhAsS", "space_group": "Pmn2_1", "property": "effective masses", "method": {"name": "r²SCAN without spin–orbit coupling or phonons, as the bare bands' conductivity masses, averaged over each edge's carriers at 300 K", "program": "The DFT code and BoltzTraP2 26.3.1", "known_error": "We have no test on the edges of a gap that may lie between d levels, whose masses depend strongly on the functional."}, "notes": ["A carrier's mass is the harmonic mean over directions.", "The distance to the next band is the least at one k-point, among the states within 0.1 eV of the edge.", "Coordinates of k are in the reciprocal axes of the conventional cell."], "caution": "Some of these results are doubtful; see the notes after them.", "values": {"electron_mass_mₑ": 0.46, "electron_masses_by_direction_mₑ": {"along c": 0.39, "along b": 0.47, "along a": 0.57}, "electron_density_of_states_mass_mₑ": 0.89, "effective_density_of_conduction_states_at_300_K_per_cm3": 2.1e+19, "conduction_bottom_at": "zone-boundary point k = (0.5, 0, 0.5)", "distance_to_the_next_conduction_band_eV": 0.0, "hole_mass_mₑ": 0.56, "hole_masses_by_direction_mₑ": {"along a": 0.4, "along c": 0.61, "along b": 0.78}, "hole_density_of_states_mass_mₑ": 0.78, "effective_density_of_valence_states_at_300_K_per_cm3": 1.7e+19, "valence_top_at": "near k = (0, 0.45, 0)", "distance_to_the_next_valence_band_eV": 0.51}, "structure": {"cell": {"a": 3.661, "b": 4.742, "c": 5.816}, "sites": [["Rh", "2a", 0, 0.247, 0], ["As", "2a", 0, 0.452, 0.3806], ["S", "2a", 0, 0.0611, 0.6187]], "relaxed_in": "r²SCAN", "starting_structure": "a calculated one from the Alexandria database"}, "ground_state": {"method": "r²SCAN", "program": "dft", "energy_above_hull_meV_per_atom": 33, "magnetic_order": "none"}, "notes_on_the_results": {"notes": ["Two bands meet at the conduction bottom, to within 5 meV.", "The gap of these bands, 0.29 eV, is well under HSE06's with spin–orbit coupling, 0.77, but HSE06 can overstate the gaps of such compounds, so either may be the nearer.", "The remaining notes are on the crystal's structure and ground state.", "The crystal lies 33 meV per atom above another structure of this formula, one built by analogy with a form of CoAsS, in space group Pca2_1.", "In r²SCAN, a gap as narrow as this crystal's is often half the real one, or less."]}, "run_times": {"this_property": ["r²SCAN single point with band energies, 7 runs (6 atoms, 224 k-points): from 8 s (bands at 1 k-point) to 20 s (bands at 320 k-points) on 4 vCPUs (AMD EPYC), summing to 1.8 min.", "BoltzTraP2, band interpolation and Boltzmann transport (6 atoms, 3 bands, 622 irreducible k-points): 36 s on 4 vCPUs (AMD EPYC).", "Together these used 9.4 vCPU-minutes."]}}